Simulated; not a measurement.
{"kind": "the pinning of a ferroelectric domain wall by a point defect", "material": "Hf₀.₅Zr₀.₅O₂ (ordered, in planes that alternate along c)", "phase": "the polar orthorhombic phase (Pca2₁), with its long axis a, its polar and spacer layers of oxygen stacked along b, and its polar axis c. Its non-polar parent is taken as the cubic fluorite", "condition": "a bulk crystal strained across its polar axis, by +1% in both directions, with c relaxed, as in a film", "wall": "180° wall on (010), with the tetragonal pattern reversed and the polar layers in register, which is locally Pbca", "domains": "B is A under the operation (a,b,−c) about a cation's site of the cubic fluorite. The tetragonal pattern is the oxygen columns' alternating shift along a.", "route": "As the wall moves, the threefold oxygens pass through the cations' plane, into the next tetrahedron along c. A layer that is half switched shears towards the monoclinic phase, and isn't counted as a form of this wall.", "defect": "a vacancy of O, with a charge of +2", "site": "at (0.25, 0.25, 0.25) of the non-polar parent's cell. The oxygen's site has 4 cation neighbours in A and 4 in B", "method": "Plane-wave PAW DFT at 0 K, with no applied field and no zero-point energy, in our DFT code, whose builds are named with the runs below. The main method is r²SCAN+rVV10, on whose forces the structures were relaxed. The periodic cell has 168 sites and two walls, and is 36 Å long. Its vectors are held at the clean cell's, midway through a step. The defect repeats every 7.3 Å along the wall, one to 53 Å², and every energy is for that area. A uniform background balances its charge, with no correction. Its images make a charged sheet, whose field can attract a wall that is more polarisable than a domain. One wall was put at 4 places, 5.1 Å apart. At each, the defect began on its own site, wherever the switching had carried that, and its diffusion wasn't searched. Deep in a domain the defect lies 10.2 Å or more from either wall. Each time DFT relaxed it, the learned potential PET-MAD then relaxed 11 shaken copies, and DFT tried the lowest other forms that it found, and those from the wall's other places, if any. PET-MAD also relaxed up to 17 starts each time with one nearby oxygen moved by about 1 Å. DFT tried up to three low forms from those, and any like forms from the other places, short of a hop, which lowered none of the structures. A wall's stated distance leaves out any slide or lean of under a fifth of a step. At its lowest place, the host's moves and any empty site count from a clean cell whose wall lies only about there, which can shift them by 0.1 Å or more. A climbing elastic band joins each place to the next. It began on the clean wall's path, and on another too where PET-MAD found a lower one from other orders of the moving rows. The values in r²SCAN, PBEsol, LDA and HSE06 are single points on the main method's structures, stretched to each one's own lattice, which tend to agree better than separate relaxations would. Our DFT code's energies are on a shifted 2×2×1 k-mesh, at a cutoff of 540 eV (510 in HSE06). Its search for lower electronic states was on for each of those points, which were closed shells, without spin.", "numerical_checks": "For 55 cases in AlN, GaN and ZnO, a cell of 1.5 or 2 times the area, with longer columns, changed 54 bindings by 0.012 eV on average (7% of their mean size, and 0.15 eV at most, though some under 0.04 eV rose by half or more), and one by 0.22 eV, or 46% (GaN's N vacancy with a charge of +3, which took another form in the wider cell). But the barrier through the defect, less the clean wall's, fell in 46 of the 47 that have one, on average by about 100% of its mean size, and in nine enough to change its sign. For three defects in PbTiO₃, at 2.25 times the area, those two changes were 27% and 87%. For six at HfO₂'s Pbca wall, at twice the area, they were 7% and 104%, and for a charged vacancy the second changed sign. At another of HfO₂'s (010) walls three bindings fell by 8 to 38%, most for a charged vacancy that had held the wall partway through a step. So barriers, and such bindings, hold only for the cell that is named. Other walls of fluorites, and the niobates, hadn't been compared so. In 16 cases VASP's bindings on the same structures differed by 4% on average. Three times as many shaken copies changed none of 15 defects in AlN, HfO₂ and PbTiO₃ by over 1 meV, but shakes can miss a lower form altogether. Only fluorites can have had such starts, and the method says if they did. ", "series": ["The 180° wall on (010), with the tetragonal pattern reversed and the polar layers in register, which is locally Pbca, moving so that the threefold oxygens pass through the cations' plane, into the next tetrahedron along c, in Hf₀.₅Zr₀.₅O₂ (ordered, in planes that alternate along c), a bulk crystal strained across its polar axis, by +1% in both directions, with c relaxed, as in a film, with a defect at (0.25, 0.25, 0.25) of the non-polar parent's cell, in a supercell of 168 sites, changing the defect", "The 180° wall on (010), with the tetragonal pattern reversed and the polar layers in register, which is locally Pbca, moving so that the threefold oxygens pass through the cations' plane, into the next tetrahedron along c, in Hf₀.₅Zr₀.₅O₂ (ordered, in planes that alternate along c), with a vacancy of O, with a charge of +2, at (0.25, 0.25, 0.25) of the non-polar parent's cell, changing the biaxial strain"], "lab_check": "No measured wall energy, barrier or binding energy was found for HfO₂ or ZrO₂, so these values are unchecked. Of the first twelve 180° walls calculated in Hf₀.₅Zr₀.₅O₂, the main method's lowest is the one that is locally Pbca, which is the one that has been imaged (PMC8814215). That is a weak test, since earlier calculations agree. A preprint's line scans find more La at two of HfO₂'s walls than in the domains (arXiv:2603.15041), and our mark, set beforehand, was that La paired with a vacancy binds by over 0.05 eV at more than half of the walls. It does so at four of the six that were calculated, one of them by only 0.07 eV, and the other two give no binding, since the vacancy hops. That too is weak, as it tests only a sign, and our rule for telling a hop was settled after those runs.", "frame": "The wall lies in the xy plane, with the domain A above it and B below, and a step moves it upwards, so that B grows. From the non-polar parent, A's cations are shifted against its anions towards +x, and B's towards −x, and at a 90° wall both towards +z as well. A row is a line of atoms along x.", "meanings": "The binding energy is how far the lowest of the wall's places lies below the defect deep in the domain that it prefers. It's about zero or negative for a defect that repels the wall. It's counted from the named site, and another may be far lower even in a domain. The highest climb is the largest rise from any place to a later one as the wall passes, where steps beyond those calculated are taken to have the clean barrier.", "binding_energy_eV": {"r²SCAN+rVV10": 0.001, "r²SCAN": 0.003, "PBEsol": 0.001, "LDA": -0.001, "HSE06": 0.004}, "energy_deep_in_B_less_that_deep_in_A_eV": {"r²SCAN+rVV10": -0.076, "r²SCAN": -0.078, "PBEsol": -0.073, "LDA": -0.088, "HSE06": -0.057}, "clean_wall's_barrier_eV": {"r²SCAN+rVV10": 0.78, "r²SCAN": 0.82, "PBEsol": 0.762, "LDA": 0.783, "HSE06": 0.897}, "barrier_of_the_step_through_the_defect_upwards_and_downwards_eV": {"r²SCAN+rVV10": [1.233, 1.241], "r²SCAN": [1.284, 1.296], "PBEsol": [1.141, 1.174], "LDA": [1.134, 1.177], "HSE06": [1.358, 1.384]}, "highest_climb_to_pass_the_defect_upwards_and_downwards_eV": {"r²SCAN+rVV10": [1.233, 1.297], "r²SCAN": [1.284, 1.352], "PBEsol": [1.15, 1.224], "LDA": [1.141, 1.229], "HSE06": [1.38, 1.441]}, "agreement": "Every method puts the defect's binding energy to the wall within 0.02 of zero. The methods agree on the sign of the barrier of the step through the defect, as the mean of its two directions, less the clean wall's, and span 21% of the largest value. The methods agree on the sign of the highest climb to pass the defect, in the harder direction, less the clean wall's barrier, and span 18% of the largest value.", "as_the_wall_passes": {"states": ["defect deep in A", "wall 5.1 Å below the defect", "top of band 1", "wall 0.0 Å below the defect", "top of band 2", "wall 5.1 Å above the defect", "top of band 3", "wall 10.2 Å above the defect", "defect deep in B"], "energies_eV": {"r²SCAN+rVV10": [0.0, 0.057, 1.035, -0.014, 1.219, -0.022, 0.879, -0.078, -0.076], "r²SCAN": [0.0, 0.064, 1.081, -0.013, 1.271, -0.025, 0.921, -0.081, -0.078], "PBEsol": [0.0, 0.064, 0.986, 0.009, 1.15, -0.024, 0.861, -0.074, -0.073], "LDA": [0.0, 0.065, 0.994, 0.007, 1.141, -0.037, 0.871, -0.087, -0.088], "HSE06": [0.0, 0.078, 1.197, 0.022, 1.38, -0.004, 1.024, -0.061, -0.057]}}, "in_r²SCAN+rVV10": {"clean_wall_energy_mJ_per_m2": -9, "single_domain": {"lattice_Å": {"a": 5.303, "b": 5.089, "c": 5.032}, "tensile_stress_GPa": {"a": 4.4, "b": 4.6, "c": 0.0}, "change_of_polarisation_as_the_wall_passes_by_Berry_phases_µC_per_cm2": 136.8}, "deep_in_A": {"a vacancy of O": {"distances_of_the_nearest_counter_ions_from_the_empty_site_Å": [2.16, 2.38, 2.46, 2.56]}, "furthest_move_of_a_host_atom": "Hf, by 0.43 Å"}, "deep_in_B": {"a vacancy of O": {"distances_of_the_nearest_counter_ions_from_the_empty_site_Å": [2.16, 2.37, 2.47, 2.6]}, "furthest_move_of_a_host_atom": "Zr, by 0.45 Å"}, "at_the_lowest_of_the_wall's_places": {"a vacancy of O": {"distances_of_the_nearest_counter_ions_from_the_empty_site_Å": [2.16, 2.37, 2.47, 2.6]}, "furthest_move_of_a_host_atom": "Zr, by 0.45 Å"}}, "from_the_last_filled_level_to_the_first_empty_one_on_the_k-mesh_deep_in_A_deep_in_B_and_at_the_lowest_place_eV": {"about": "The charged sheet bends the bands across this cell, which can narrow these by 1 eV or more, and in a squat cell its images can widen them. So they're neither the crystal's gap nor a lone defect's level.", "r²SCAN+rVV10": [3.38, 3.42, 3.42], "HSE06": [4.36, 4.41, 4.4], "with_the_walls_and_no_defect": {"r²SCAN+rVV10": 4.58, "HSE06": 5.7}}, "structure_in_r²SCAN+rVV10": {"about": "The atoms within 3.9 Å of the defect at the lowest of the wall's places, in Å from it.", "atoms": ["O -2.078 -0.265 0.024", "Hf -1.182 1.413 1.128", "Hf -1.211 -1.375 -1.499", "O 0.516 -0.568 -2.257", "O 2.418 -0.222 -0.081", "O 0.081 -2.435 -0.240", "Zr 1.441 -1.665 1.124", "Zr 1.544 1.278 -1.657", "O 0.093 2.575 -0.382", "O 0.459 -0.664 2.559", "O 0.644 1.881 1.950", "O -2.052 0.371 -2.496", "O -1.968 0.452 2.710", "O -2.424 2.353 -0.299", "O 2.664 2.416 -0.331", "O -1.938 -2.233 2.095", "O 0.407 1.976 -3.139", "O -2.368 -2.888 -0.331"]}, "run_times": ["r²SCAN+rVV10 relaxation of the unit cell in our DFT code, with starts or steps proposed by the learned potential PET-MAD, and its Berry phases, 2 runs (12 atoms): 55 to 118 s each on 8 vCPUs (AMD EPYC).", "r²SCAN+rVV10 relaxations and elastic bands of a clean wall in our DFT code, with starts or steps proposed by the learned potential PET-MAD and a rough term for long-range fields (84 atoms): 1,960 s on 16 vCPUs (AMD EPYC).", "r²SCAN+rVV10 single points in our DFT code, with a search for lower electronic states, 3 runs (84 to 168 atoms): 310 to 1,624 s each on 16 vCPUs (AMD EPYC, Intel Xeon).", "r²SCAN+rVV10 relaxations and elastic bands of the clean wall in the defect's cell, in our DFT code, with starts or steps proposed by the learned potential PET-MAD (168 atoms): 2,421 s on 16 vCPUs (AMD EPYC).", "r²SCAN+rVV10 relaxations of the defect with the wall at one place, in our DFT code, with starts or steps proposed by the learned potential PET-MAD, 6 runs (167 atoms): 269 to 454 s each on 16 vCPUs (AMD EPYC, Intel Xeon).", "r²SCAN+rVV10 relaxations in our DFT code, where the defect's forms at the wall's places differed, from each other's: 21 s on 16 vCPUs (Intel Xeon).", "a search by the learned potential PET-MAD for forms of the defect with one anion moved far, and r²SCAN+rVV10 relaxations in our DFT code of any low ones, 6 runs: 136 to 306 s each on 16 vCPUs (AMD EPYC, Intel Xeon).", "r²SCAN+rVV10 elastic bands of one step of the wall, in our DFT code, with starts or steps proposed by the learned potential PET-MAD, 3 runs (167 atoms): 1,303 to 2,419 s each on 16 vCPUs (AMD EPYC, Intel Xeon).", "r²SCAN relaxation of the unit cell in our DFT code, with starts or steps proposed by the learned potential PET-MAD, and its Berry phases, 2 runs (12 atoms): 61 to 97 s each on 8 vCPUs (AMD EPYC).", "r²SCAN single points in our DFT code, with a search for lower electronic states, 2 runs (167 to 168 atoms): 679 to 1,559 s each on 16 vCPUs (Intel Xeon).", "PBEsol relaxation of the unit cell in our DFT code, with starts or steps proposed by the learned potential PET-MAD, and its Berry phases, 2 runs (12 atoms): 62 to 91 s each on 8 vCPUs (AMD EPYC).", "PBEsol single points in our DFT code, with a search for lower electronic states, 2 runs (167 to 168 atoms): 178 to 322 s each on 16 vCPUs (AMD EPYC).", "LDA relaxation of the unit cell in our DFT code, with starts or steps proposed by the learned potential PET-MAD, and its Berry phases, 2 runs (12 atoms): 55 to 94 s each on 8 vCPUs (AMD EPYC).", "LDA single points in our DFT code, with a search for lower electronic states, 2 runs (167 to 168 atoms): 146 to 333 s each on 16 vCPUs (AMD EPYC, Intel Xeon).", "HSE06 relaxation of the unit cell in our DFT code, with starts or steps proposed by the learned potential PET-MAD, 2 runs (12 atoms): 60 to 105 s each on 8 vCPUs (AMD EPYC).", "HSE06 single points in our DFT code, with a search for lower electronic states, 2 runs (167 to 168 atoms): 97 to 164 s each on one H100."]}